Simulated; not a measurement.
{"step": "Al(CH3)2* → Al(CH3)* + CH3*", "face": "θ-CuAl₂(101)", "about": "Part of a network of reactions for the thermal atomic layer deposition of CuAl2 on itself. The slab was cut from the crystal at rev-vdW-DF2's lattice (a = 6.044, c = 4.870 Å), and is 6.3 Å thick, with its lowest 42% of atoms held and Al and Cu outermost. In rev-vdW-DF2 its surface energy is 20% above that of the lowest face that was tried, (001), at chemical potentials midway between those of the film's equilibria with its two neighbouring solids. In rev-vdW-DF2's tests of this slab with Cl, CO and an adatom, a finer k-mesh than the energies' moved an energy of adsorption by up to 0.03 eV (2.5%), a wider cell (where the site was the same) by 0.01 eV (1.1%), and more held layers by 0.11 eV (10.4%), where the percentages are of those energies' mean size. By rev-vdW-DF2's static energies this ending would take up more Al even at the film's Al-poor limit, so a lone fragment here binds to a face that would probably be partly covered. The film is taken to be this form of the crystal, though it may grow in another, or be amorphous.", "method": "Plane-wave PAW DFT in our DFT code. rev-vdW-DF2 made the structures and vibrations, from starts that learned potentials proposed, and r²SCAN+rVV10, optB88-vdW and RPBE are single points on those structures. optB88-vdW is close kin to rev-vdW-DF2, so their agreement shows little, and RPBE has no dispersion, so it binds large fragments too weakly. A star marks what is adsorbed. Each fragment is alone in its cell on a clean face, where a film that grows is crowded and rough. Energies are electronic, with no zero-point energy unless they say so. The slab is Al48Cu24, with its lowest 30 atoms held, in a cell of 1.41 nm² by 22.5 Å, with a dipole correction. Its k-mesh is 2×2 shifted for structures and 3×3 shifted for energies, which are extrapolated from a Gaussian smearing of 0.2 eV. Each energy had a search for lower electronic states. rev-vdW-DF2's also tested for a magnet, and the other methods have spin only where it found one. Wavenumbers are with the slab held still, so by the reduced mass the stretch of a bond to one of its atoms is too low, by up to about half where that atom is much the lighter. Reactants and products are each at their lowest found, and apart, from runs that aren't among those timed here. Atoms count as bonded within 1.22 times the sum of their covalent radii plus 0.1 Å, and hollows of different stacking aren't told apart.", "search": "The learned potential PET-MAD began 18 scans and 40 guesses with the bonds half made, and refined the lowest, which it also tried at 24 other places. Another learned potential climbed from 32 copies of the lowest tops. DFT tried 3 of the lowest paths, and a lower one may exist. Moves between sites and conformers are taken to be faster than the step. One calculator jumped between all these structures, which is the likely cause of any warning on its trajectory's energy.", "known_errors": ["Against 15 barriers of small molecules on Ru, Rh, Ir and NiAl, derived from measurements (three are those of functionals that match molecular beams, one of them RPBE), the mean absolute error was 0.41 eV (46% of the mean size) in rev-vdW-DF2, 0.50 (55%) in r²SCAN+rVV10, 0.35 (39%) in optB88-vdW and 0.16 (18%) in RPBE. On average rev-vdW-DF2 put the 7 from the gas 0.56 eV (77%) too low, the 5 splittings on the surface 0.29 eV (31%) too low and the 3 recombinations 0.28 eV (22%) too high. In rev-vdW-DF2, 29 differences between them of over 0.2 eV (0.87 on average) were 58% off, and 86% had the right sign. So rev-vdW-DF2 missed our pass mark (0.2 eV and 25%, with differences under 50% off and 85% right in sign). RPBE met it. Trends between faces are barely tested. No measured case had a halogen, a precursor or a large ligand, or was on Mo or a silicide.", "In all 26 whole reactions that were checked against tabulated enthalpies (of metal halides, carbonyls and RuO₄), all four methods put the way from the gaseous precursor to the film too far uphill, by a mean 1.6 to 1.9 eV a molecule (47% to 57% of the mean size). Their spread doesn't show this error, and how it's shared among the steps is unknown.", "A random 162 steps were searched again on PET-MAD alone, about three times as hard and from another seed. In rev-vdW-DF2 its top was over 0.1 eV lower (about 14% of a typical barrier) in 24, and that much higher in 11. Only 10 of the lower ones were converged saddles that lead to the products, and those were at most 0.5 eV lower.", "As a test of the program alone, VASP made r²SCAN+rVV10 single points on the same structures for 1099 steps of smaller fragments without spin. Its barriers differed from our DFT code's by a mean 0.004 eV (0.6% of their mean size), and by at most 0.03."], "outcome": "The top is a saddle that was converged on DFT's forces, with a negative curvature along its mode. DFT relaxations from its two sides gave the structures before and after it. Those could stop at 0.05 eV/Å, so either may be a shelf and no true minimum.", "top_above_the_reactants_eV": {"rev-vdW-DF2": 0.5, "r²SCAN+rVV10": 0.32, "optB88-vdW": 0.57, "RPBE": 0.63, "range": "0.31 eV, 61% of their mean size (0.25 eV without RPBE)"}, "reaction_energy_eV": {"rev-vdW-DF2": -0.08, "r²SCAN+rVV10": -0.24, "optB88-vdW": 0.03, "RPBE": -0.09, "range": "0.27 eV, 245% of their mean size (0.27 eV without RPBE)", "signs": "too near zero to tell"}, "rates": {"about": "By transition-state theory, at kT/h over the highest in free energy of the top and the two sides, with no tunnelling, diffusion or count of equivalent paths. Where two fragments meet, a constant is per site, and is to be multiplied by both coverages. The adsorbate's atoms vibrate harmonically on a rigid slab, with imaginary modes and those under 50 cm⁻¹ raised to that, which understates the entropy of what is loosely bound.", "°C": [200, 300, 400], "forward": {"rev-vdW-DF2_zero_point_change_to_the_top_eV": 0.0, "rev-vdW-DF2_prefactor_over_the_top_at_300_°C_per_s": "3.8e+11", "log10_rate_constant_per_s": {"rev-vdW-DF2": [6.3, 7.3, 7.9], "r²SCAN+rVV10": [8.2, 8.8, 9.2], "optB88-vdW": [5.5, 6.6, 7.3], "RPBE": [5.0, 6.1, 6.9], "range": [3.2, 2.7, 2.3], "range_without_RPBE": [2.7, 2.2, 1.9]}}, "backward": {"rev-vdW-DF2_zero_point_change_to_the_top_eV": 0.0, "rev-vdW-DF2_prefactor_over_the_top_at_300_°C_per_s": "1.0e+12", "log10_rate_constant_per_s": {"rev-vdW-DF2": [5.9, 7.0, 7.7], "r²SCAN+rVV10": [6.0, 7.0, 7.8], "optB88-vdW": [6.3, 7.3, 8.0], "RPBE": [4.4, 5.7, 6.6], "range": [1.9, 1.6, 1.4], "range_without_RPBE": [0.4, 0.3, 0.3]}}}, "in_rev-vdW-DF2": {"apart": {"Al(CH3)2*": "Al to 1 Al and 1 Cu", "Al(CH3)*": "Al to 5 Al and 1 Cu", "CH3*": "C to 1 Al"}, "along_the_path": {"before": {"eV_against_the_top_on_the_structures_mesh": -0.02, "parting_Al1–C2_Å": 2.22, "bonded": "Al to 2 Al and 1 Cu; C to 1 Al"}, "top": {"eV_against_the_top_on_the_structures_mesh": 0.0, "parting_Al1–C2_Å": 2.56, "bonded": "Al to 2 Al and 1 Cu; C to 1 Al"}, "after": {"eV_against_the_top_on_the_structures_mesh": -0.59, "parting_Al1–C2_Å": 5.03, "bonded": "Al to 5 Al and 1 Cu; C to 1 Al"}}, "at_the_top": {"bonds_to_the_slab_Å": {"Al1–Cu(s)": [2.29], "Al1–Al(s)": [2.75, 2.81], "C2–Al(s)": [2.05]}, "own_bonds_Å": {"C2–H3": 1.11, "C2–H4": 1.11, "C2–H5": 1.1, "Al1–C6": 1.96, "C6–H7": 1.1, "C6–H8": 1.1, "C6–H9": 1.1}, "bader_charge_e": 0.13, "bader_charges_e": {"Al1": 1.59, "C2": -0.79, "H3": -0.04, "H4": 0.03, "H5": 0.03, "C6": -0.74, "H7": 0.01, "H8": 0.02, "H9": 0.02}, "work_function_eV": {"clean": 4.6, "with_it": 4.15}, "d_band_centre_of_the_bonded_atoms_when_clean_eV": -3.3, "largest_move_of_a_slab_atom_Å": 0.16, "wavenumbers_cm-1": "86i 54 63 93 102 119 129 204 244 415 566 609 629 640 663 1171 1205 1362 1389 1392 1397 2870 2919 2933 3001 3013 3020", "structure_Å": "Al1 0.00 0.00 1.59; C2 2.34 -0.97 1.94; H3 1.84 -0.42 2.77; H4 3.37 -0.56 1.97; H5 2.39 -2.03 2.25; C6 -0.79 -0.39 3.33; H7 -0.38 0.27 4.12; H8 -0.61 -1.44 3.63; H9 -1.88 -0.24 3.28; Al(s) -0.64 -1.38 -0.78; Cu(s) 0.39 1.09 -0.38; Al(s) 2.03 -0.79 -0.08"}}, "run_times": ["a search for a fragment's poses with the learned potential PET-MAD (81 atoms): 497 s on 16 vCPUs (Intel Xeon).", "a search for a step's saddles with the learned potential PET-MAD (81 atoms): 788 s on 16 vCPUs (AMD EPYC).", "rev-vdW-DF2 search for a saddle and its ends in our DFT code, with the learned potential PET-MAD choosing the steps, 2 runs (81 atoms): 164 to 1,039 s each on 16 vCPUs (Intel Xeon).", "rev-vdW-DF2 relaxation of a slab in our DFT code (72 atoms): 53 s on 16 vCPUs (Intel Xeon).", "rev-vdW-DF2 single point on a slab in our DFT code, with a search for lower electronic states, 3 runs (72 to 81 atoms): 18 to 297 s each on 16 vCPUs (AMD EPYC, Intel Xeon).", "r²SCAN+rVV10 single point on a slab in our DFT code, with a search for lower electronic states, 2 runs (72 to 81 atoms): 152 to 371 s each on 16 vCPUs (Intel Xeon).", "optB88-vdW single point on a slab in our DFT code, with a search for lower electronic states, 2 runs (72 to 81 atoms): 28 to 120 s each on 16 vCPUs (AMD EPYC, Intel Xeon).", "RPBE single point on a slab in our DFT code, with a search for lower electronic states, 2 runs (72 to 81 atoms): 21 to 58 s each on 16 vCPUs (AMD EPYC, Intel Xeon).", "searches for saddles and their ends with a learned potential, and not DFT (81 atoms): 23 s on one shared H100.", "rev-vdW-DF2 force constants of an adsorbate by finite differences in our DFT code, 2 runs (81 atoms): 233 to 548 s each on 16 vCPUs (AMD EPYC)."]}